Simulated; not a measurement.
{"subject": "A step of wet etching: the Ge–N bond of GeF₃–NHGe(OH)₃, attacked in water by F⁻, with 3 further water molecules", "context": "The cluster is a free molecule that stands for one site of the oxidised surface of a nitride of Ge, with no lattice to hold it. The etchant is met in ammonium fluoride and buffered HF. Clusters and etchants are crossed systematically, so this needn't be a workable etch, and one step's rate isn't a film's etch rate.", "cluster_smiles": "[OH][Ge]([OH])([OH])[NH:2][Ge:1]([F])([F])[F]", "etchant_smiles": "[F-:3]", "numbered_atoms": "1 is the centre, 2 leaves it, and 3 or an atom like it attacks. Protons on N, O, S and halogens are free to move, so the names are of the starting forms.", "total_charge": -1, "method": {"search": "A learned potential (OrbMol-v2), with a correction for the solvent that we fitted to DFT, searched at random for the complexes, intermediates and saddles, with protons passing directly or by way of the other molecules. It kept only paths on which the named etchant breaks the named bond, though a water may bind the centre too, and which leave the cluster's other bonds whole. So an attack by another of the molecules, on another bond or on a capping group may be faster. Most of that search ran on a quicker network that we taught to copy the potential, which then refined the lowest. All structures are closed shells, so no path by way of radicals, or of the solid's own electrons and holes, was searched.", "structures_and_vibrations": "B3LYP-D4 in PySCF, in a C-PCM continuum of water with SMD's radii (but at least 2 Å for metals), then converged the lowest candidates, followed each saddle downhill to both its ends by relaxations in short steps, and gave the vibrations, by differences of its forces. Its basis is def2-SVP on H to F, and def2-TZVP on heavier atoms without the main groups' f functions, with diffuse functions on N, chalcogens and halogens. Every structure, vibration and energy here is from DFT or beyond. ", "energies": "Final energies are single points by PySCF, in the def2-TZVPD basis with density fitting, in SMD's continuum of water at 25 °C, with SMD18's radii for Br and I and at least 2 Å for each metal. Elements past Kr have def2's scalar-relativistic core potentials, and there is no other relativity, no spin–orbit coupling and no counterpoise correction. The second continuum is C-PCM, with 1.2 times the van der Waals radii (1.32 Å for H, and at least 2.4 Å for metals) and no surface tensions. The values in a vacuum are on the same structures. There most ions with two or more negative charges don't bind their last electrons, which only the basis holds in. CCSD(T) is a composite estimate of its basis limit in a vacuum, with ωB97M-V's solvation energy added: Hartree–Fock in quadruple zeta, MP2's correlation extrapolated from triple and quadruple zeta (both by PySCF), and Psi4's DLPNO-CCSD(T) less its local MP2 in triple zeta, with its normal cut-offs, but for a tight one on pairs and looser ones on triples. The bases are jun-cc-pV(n+d)Z for H, B to F and Al to Cl, cc-pwCVnZ for the d block, and aug-cc-pwCVnZ less its highest diffuse shell for the heavier p block, with core potentials from Cu on. The d block's outer cores and the heavier p block's d shells are correlated, and other cores are frozen. On 14 small reactions of ours, the local approximation was 0.014 eV (0.6% of their mean size) from canonical CCSD(T) on average, and at most 0.04 eV (3%), and bound every complex a little too weakly.", "charges_and_bond_orders": "Charges, Wiberg's bond orders (both in intrinsic atomic orbitals) and frontier levels are ωB97M-V's in SMD. Atoms are numbered by their lines in that point's own structure, and angles are in degrees.", "free_energies": "A free energy adds to each method's energy the zero-point and thermal terms of a rigid rotor and harmonic oscillator, with Grimme's free-rotor entropy for soft modes, at 1 mol/L. Each state is the lowest arrangement that was found for it, with no symmetry number or entropy of conformers, so values are for one bond. Changes of conformer and of hydrogen bonds, the moves of protons away from an intermediate's centre or within the reactants' and products' complexes, and a metal's uptake of water are all taken to be fast.", "barriers_and_rates": "The barrier is the largest rise in free energy along the path, from the separate reactants, their complex, or any intermediate that is reached before that rise's top. B3LYP-D4, with estimated thermal terms, judges which minima off the path are so reached. But where such a minimum seemed deep enough to raise the barrier, and its way in lay within about 30 kJ/mol of that top, ωB97M-V at 25 °C settles it for all methods. Every method's barrier is along the path that is lowest by ωB97M-V, which needn't be its own lowest. Rates are Eyring's, with no tunnelling or recrossing. The continuum is that of pure water at 25 °C at every temperature, which is a rough stand-in for a hot or concentrated bath, and its own entropy is counted in the energy. Bringing molecules together costs a gas's entropy here, so a barrier from the separate reactants probably grows too fast with temperature, by roughly 15 kJ/mol in 100 K, and these rates give no reliable activation energy."}, "known_errors": "These calculations missed their check against measurements, in every method. On 31 measured rates of molecules in water, ωB97M-V's barriers are 13 kJ/mol (17%) off on average, which is over a hundredfold in rate. It orders 49 of 53 clearly different pairs of molecules' rates rightly, but its differences are about as far off as the measured ones are large. Against 19 etch rates of Si, Ge and their compounds, each taken as one site's barrier, it's 27 kJ/mol (30%) off, and orders only 16 of 21 clear pairs rightly, so it doesn't predict selectivities. Its 22 activation energies are 30 kJ/mol (51%) too low on average. No molecule tested an oxidation, fluoride's attack on Si, or any bond of Si or Ge but Si–O, and nothing tested HfO₂, ZrO₂, a low-k film or any III–V compound but AlN. In our own tests, three new searches in place of the one, with an earlier and less thorough way of following them up, moved 102 barriers by 4 kJ/mol (6%) on average, 13 of them by over 10, and by at most 26. Converging and vibrating the structures again in a triple-zeta basis on every atom moved 21 smaller cases' barriers by 1.2 kJ/mol (1.4%) on average, and by at most 4. The forces leave out the grid's response. Adding it, on a finer grid, moved 34 structures' free energies by 0.3 kJ/mol on average (0.4% of a typical barrier), and by at most 3.", "separate_reactants": {"about": "The zero of every level is the cluster alone at 1 mol/L, and the etchant together with its waters at 1 mol/L, each in the continuum.", "cluster": {"centre": "Ge6", "centre's_charge": 1.94, "centre's_neighbours": [{"atoms": "Ge6–N5", "group": "NH(Ge), which leaves", "length_ang": 1.775, "bond_order": 0.92, "charge": -1.1, "hydrogen_bonds_accepted": 0}, {"atoms": "Ge6–F7", "group": "F", "length_ang": 1.742, "bond_order": 0.66, "charge": -0.55, "hydrogen_bonds_accepted": 0, "angle_from_the_leaving_atom": 116}, {"atoms": "Ge6–F8", "group": "F", "length_ang": 1.739, "bond_order": 0.67, "charge": -0.55, "hydrogen_bonds_accepted": 0, "angle_from_the_leaving_atom": 112}, {"atoms": "Ge6–F9", "group": "F", "length_ang": 1.742, "bond_order": 0.66, "charge": -0.55, "hydrogen_bonds_accepted": 0, "angle_from_the_leaving_atom": 116}], "highest_filled_eV": -10.963, "lowest_empty_eV": 0.204, "imaginary_modes_counted_as_real_per_cm": ["19i"]}, "etchant_with_its_waters": {"molecules": "F⁻ + 3 H₂O", "highest_filled_eV": -11.043, "imaginary_modes_counted_as_real_per_cm": ["44i"]}}, "mechanism": "associative: the centre takes a new group, and the bond breaks afterwards", "lowest_path_found": [{"point": "saddle 1", "what": "Between the two ends of its descents, Ge6–F10 forms.", "unstable_mode_per_cm": "58i", "that_mode_mostly_changes": ["Ge6–F10"], "free_energy_at_25_C_kJ_per_mol": {"ωB97M-V": 18.1, "PBE0-D3(BJ)": 15.1, "r²SCAN-D4": 8.4, "LC-ωPBE-D3(BJ)": 22.2, "ωB97M-V in C-PCM": 13.0}, "energy_without_thermal_terms_by_ωB97M-V_kJ_per_mol": -56.7, "centre": "Ge6", "centre's_charge": 1.92, "centre's_neighbours": [{"atoms": "Ge6–N5", "group": "NH(Ge), which leaves", "length_ang": 1.771, "bond_order": 0.94, "charge": -1.1, "hydrogen_bonds_accepted": 0}, {"atoms": "Ge6–F7", "group": "F", "length_ang": 1.744, "bond_order": 0.65, "charge": -0.55, "hydrogen_bonds_accepted": 0, "angle_from_the_leaving_atom": 118}, {"atoms": "Ge6–F8", "group": "F", "length_ang": 1.738, "bond_order": 0.66, "charge": -0.54, "hydrogen_bonds_accepted": 0, "angle_from_the_leaving_atom": 115}, {"atoms": "Ge6–F9", "group": "F", "length_ang": 1.747, "bond_order": 0.66, "charge": -0.56, "hydrogen_bonds_accepted": 0, "angle_from_the_leaving_atom": 113}, {"atoms": "Ge6–F10", "group": "F", "length_ang": 3.316, "bond_order": 0, "charge": -0.68, "hydrogen_bonds_accepted": 3, "angle_from_the_leaving_atom": 79}]}, {"point": "intermediate 1", "what": "an adduct", "molecules": "Ge₂H₄NO₃F₄⁻ + 3 H₂O", "free_energy_at_25_C_kJ_per_mol": {"ωB97M-V": -51.4, "PBE0-D3(BJ)": -45.9, "r²SCAN-D4": -58.8, "LC-ωPBE-D3(BJ)": -40.5, "ωB97M-V in C-PCM": -64.4}, "energy_without_thermal_terms_by_ωB97M-V_kJ_per_mol": -141.0, "centre": "Ge6", "centre's_charge": 1.85, "centre's_neighbours": [{"atoms": "Ge6–N5", "group": "NH(Ge), which leaves", "length_ang": 1.809, "bond_order": 0.84, "charge": -1.1, "hydrogen_bonds_accepted": 0}, {"atoms": "Ge6–F7", "group": "F", "length_ang": 1.787, "bond_order": 0.58, "charge": -0.58, "hydrogen_bonds_accepted": 1, "angle_from_the_leaving_atom": 122}, {"atoms": "Ge6–F8", "group": "F", "length_ang": 1.871, "bond_order": 0.46, "charge": -0.6, "hydrogen_bonds_accepted": 2, "angle_from_the_leaving_atom": 92}, {"atoms": "Ge6–F9", "group": "F", "length_ang": 1.777, "bond_order": 0.61, "charge": -0.58, "hydrogen_bonds_accepted": 0, "angle_from_the_leaving_atom": 125}, {"atoms": "Ge6–F10", "group": "F", "length_ang": 1.823, "bond_order": 0.53, "charge": -0.63, "hydrogen_bonds_accepted": 0, "angle_from_the_leaving_atom": 94}]}, {"point": "saddle 2", "what": "Between the two ends of its descents, Ge6–O12 forms.", "unstable_mode_per_cm": "89i", "that_mode_mostly_changes": ["Ge6–O12"], "free_energy_at_25_C_kJ_per_mol": {"ωB97M-V": -37.5, "PBE0-D3(BJ)": -26.5, "r²SCAN-D4": -41.6, "LC-ωPBE-D3(BJ)": -24.2, "ωB97M-V in C-PCM": -53.0}, "energy_without_thermal_terms_by_ωB97M-V_kJ_per_mol": -118.9, "centre": "Ge6", "centre's_charge": 1.84, "centre's_neighbours": [{"atoms": "Ge6–N5", "group": "NH(Ge), which leaves", "length_ang": 1.825, "bond_order": 0.81, "charge": -1.09, "hydrogen_bonds_accepted": 0}, {"atoms": "Ge6–F7", "group": "F", "length_ang": 1.785, "bond_order": 0.58, "charge": -0.6, "hydrogen_bonds_accepted": 0, "angle_from_the_leaving_atom": 112}, {"atoms": "Ge6–F8", "group": "F", "length_ang": 1.788, "bond_order": 0.59, "charge": -0.59, "hydrogen_bonds_accepted": 0, "angle_from_the_leaving_atom": 147}, {"atoms": "Ge6–F9", "group": "F", "length_ang": 1.857, "bond_order": 0.48, "charge": -0.62, "hydrogen_bonds_accepted": 0, "angle_from_the_leaving_atom": 89}, {"atoms": "Ge6–F10", "group": "F", "length_ang": 1.826, "bond_order": 0.53, "charge": -0.63, "hydrogen_bonds_accepted": 0, "angle_from_the_leaving_atom": 93}, {"atoms": "Ge6–O12", "group": "OH₂", "length_ang": 2.957, "bond_order": 0.07, "charge": -0.81, "hydrogen_bonds_accepted": 0, "angle_from_the_leaving_atom": 79}]}, {"point": "intermediate 2", "what": "an adduct", "molecules": "Ge₂H₆NO₄F₄⁻ + 2 H₂O", "free_energy_at_25_C_kJ_per_mol": {"ωB97M-V": -49.2, "PBE0-D3(BJ)": -40.2, "r²SCAN-D4": -61.1, "LC-ωPBE-D3(BJ)": -36.5, "ωB97M-V in C-PCM": -63.1}, "energy_without_thermal_terms_by_ωB97M-V_kJ_per_mol": -143.1, "centre": "Ge6", "centre's_charge": 1.8, "centre's_neighbours": [{"atoms": "Ge6–N5", "group": "NH(Ge), which leaves", "length_ang": 1.921, "bond_order": 0.65, "charge": -1.07, "hydrogen_bonds_accepted": 1}, {"atoms": "Ge6–F7", "group": "F", "length_ang": 1.828, "bond_order": 0.52, "charge": -0.64, "hydrogen_bonds_accepted": 0, "angle_from_the_leaving_atom": 94}, {"atoms": "Ge6–F8", "group": "F", "length_ang": 1.825, "bond_order": 0.53, "charge": -0.63, "hydrogen_bonds_accepted": 0, "angle_from_the_leaving_atom": 176}, {"atoms": "Ge6–F9", "group": "F", "length_ang": 1.83, "bond_order": 0.51, "charge": -0.64, "hydrogen_bonds_accepted": 0, "angle_from_the_leaving_atom": 92}, {"atoms": "Ge6–F10", "group": "F", "length_ang": 1.861, "bond_order": 0.47, "charge": -0.63, "hydrogen_bonds_accepted": 0, "angle_from_the_leaving_atom": 92}, {"atoms": "Ge6–O12", "group": "OH₂", "length_ang": 2.032, "bond_order": 0.39, "charge": -0.7, "hydrogen_bonds_accepted": 0, "angle_from_the_leaving_atom": 90}]}, {"point": "saddle 3", "what": "Between the two ends of its descents, H18 moves from O13 to O11, H19 moves from O11 to N5 and H22 moves from O12 to O13.", "unstable_mode_per_cm": "552i", "that_mode_mostly_changes": ["O11–H18", "O13–H18"], "free_energy_at_25_C_kJ_per_mol": {"ωB97M-V": -25.3, "PBE0-D3(BJ)": -24.7, "r²SCAN-D4": -50.6, "LC-ωPBE-D3(BJ)": -18.4, "ωB97M-V in C-PCM": -34.5}, "energy_without_thermal_terms_by_ωB97M-V_kJ_per_mol": -113.6, "centre": "Ge6", "centre's_charge": 1.78, "centre's_neighbours": [{"atoms": "Ge6–N5", "group": "NH(Ge), which leaves", "length_ang": 1.944, "bond_order": 0.61, "charge": -1.05, "hydrogen_bonds_accepted": 1}, {"atoms": "Ge6–F7", "group": "F", "length_ang": 1.845, "bond_order": 0.49, "charge": -0.65, "hydrogen_bonds_accepted": 0, "angle_from_the_leaving_atom": 92}, {"atoms": "Ge6–F8", "group": "F", "length_ang": 1.883, "bond_order": 0.45, "charge": -0.64, "hydrogen_bonds_accepted": 1, "angle_from_the_leaving_atom": 91}, {"atoms": "Ge6–F9", "group": "F", "length_ang": 1.844, "bond_order": 0.51, "charge": -0.64, "hydrogen_bonds_accepted": 0, "angle_from_the_leaving_atom": 178}, {"atoms": "Ge6–F10", "group": "F", "length_ang": 1.846, "bond_order": 0.5, "charge": -0.65, "hydrogen_bonds_accepted": 0, "angle_from_the_leaving_atom": 92}, {"atoms": "Ge6–O12", "group": "OH", "length_ang": 1.915, "bond_order": 0.52, "charge": -0.81, "hydrogen_bonds_accepted": 2, "angle_from_the_leaving_atom": 90}], "other_changing_bonds": [{"atoms": "N5–H19", "length_ang": 1.592, "bond_order": 0.21}, {"atoms": "O11–H18", "length_ang": 1.262, "bond_order": 0.37}, {"atoms": "O11–H19", "length_ang": 1.048, "bond_order": 0.63}, {"atoms": "O12–H22", "length_ang": 1.488, "bond_order": 0.21}, {"atoms": "O13–H18", "length_ang": 1.162, "bond_order": 0.47}, {"atoms": "O13–H22", "length_ang": 1.043, "bond_order": 0.62}]}, {"point": "intermediate 3", "what": "an adduct", "molecules": "Ge₂H₆NO₄F₄⁻ + 2 H₂O", "free_energy_at_25_C_kJ_per_mol": {"ωB97M-V": -97.1, "PBE0-D3(BJ)": -87.5, "r²SCAN-D4": -110.0, "LC-ωPBE-D3(BJ)": -86.7, "ωB97M-V in C-PCM": -110.3}, "energy_without_thermal_terms_by_ωB97M-V_kJ_per_mol": -193.7, "centre": "Ge6", "centre's_charge": 1.81, "centre's_neighbours": [{"atoms": "Ge6–N5", "group": "NH₂(Ge), which leaves", "length_ang": 2.043, "bond_order": 0.46, "charge": -0.89, "hydrogen_bonds_accepted": 0}, {"atoms": "Ge6–F7", "group": "F", "length_ang": 1.819, "bond_order": 0.54, "charge": -0.62, "hydrogen_bonds_accepted": 0, "angle_from_the_leaving_atom": 178}, {"atoms": "Ge6–F8", "group": "F", "length_ang": 1.859, "bond_order": 0.47, "charge": -0.63, "hydrogen_bonds_accepted": 0, "angle_from_the_leaving_atom": 87}, {"atoms": "Ge6–F9", "group": "F", "length_ang": 1.832, "bond_order": 0.51, "charge": -0.64, "hydrogen_bonds_accepted": 0, "angle_from_the_leaving_atom": 90}, {"atoms": "Ge6–F10", "group": "F", "length_ang": 1.831, "bond_order": 0.52, "charge": -0.63, "hydrogen_bonds_accepted": 0, "angle_from_the_leaving_atom": 89}, {"atoms": "Ge6–O12", "group": "OH", "length_ang": 1.873, "bond_order": 0.58, "charge": -0.84, "hydrogen_bonds_accepted": 2, "angle_from_the_leaving_atom": 87}]}, {"point": "saddle 4", "what": "Between the two ends of its descents, Ge6–N5 breaks.", "unstable_mode_per_cm": "45i", "that_mode_mostly_changes": ["N5–Ge6"], "free_energy_at_25_C_kJ_per_mol": {"ωB97M-V": -48.3, "PBE0-D3(BJ)": -40.4, "r²SCAN-D4": -60.2, "LC-ωPBE-D3(BJ)": -35.0, "ωB97M-V in C-PCM": -63.5}, "energy_without_thermal_terms_by_ωB97M-V_kJ_per_mol": -138.4, "centre": "Ge6", "centre's_charge": 1.89, "centre's_neighbours": [{"atoms": "Ge6–N5", "group": "NH₂(Ge), which leaves", "length_ang": 3.474, "bond_order": 0, "charge": -0.98, "hydrogen_bonds_accepted": 0}, {"atoms": "Ge6–F7", "group": "F", "length_ang": 1.779, "bond_order": 0.6, "charge": -0.58, "hydrogen_bonds_accepted": 0, "angle_from_the_leaving_atom": 64}, {"atoms": "Ge6–F8", "group": "F", "length_ang": 1.812, "bond_order": 0.55, "charge": -0.62, "hydrogen_bonds_accepted": 0, "angle_from_the_leaving_atom": 88}, {"atoms": "Ge6–F9", "group": "F", "length_ang": 1.849, "bond_order": 0.49, "charge": -0.6, "hydrogen_bonds_accepted": 1, "angle_from_the_leaving_atom": 87}, {"atoms": "Ge6–F10", "group": "F", "length_ang": 1.774, "bond_order": 0.6, "charge": -0.59, "hydrogen_bonds_accepted": 0, "angle_from_the_leaving_atom": 171}, {"atoms": "Ge6–O13", "group": "OH", "length_ang": 1.779, "bond_order": 0.76, "charge": -0.85, "hydrogen_bonds_accepted": 1, "angle_from_the_leaving_atom": 74}]}, {"point": "the products' complex", "molecules": "GeH₂O₂F₄²⁻ + GeH₆NO₃⁺ + H₂O", "free_energy_at_25_C_kJ_per_mol": {"ωB97M-V": -81.2, "PBE0-D3(BJ)": -73.8, "r²SCAN-D4": -99.2, "LC-ωPBE-D3(BJ)": -71.0, "ωB97M-V in C-PCM": -83.2}, "energy_without_thermal_terms_by_ωB97M-V_kJ_per_mol": -175.8, "centre": "Ge6", "centre's_charge": 1.8, "centre's_neighbours": [{"atoms": "Ge6–N5", "group": "NH₃(Ge), which leaves", "length_ang": 5.261, "bond_order": 0, "charge": -0.77, "hydrogen_bonds_accepted": 0}, {"atoms": "Ge6–F7", "group": "F", "length_ang": 1.839, "bond_order": 0.5, "charge": -0.65, "hydrogen_bonds_accepted": 0}, {"atoms": "Ge6–F8", "group": "F", "length_ang": 1.852, "bond_order": 0.49, "charge": -0.65, "hydrogen_bonds_accepted": 0}, {"atoms": "Ge6–F9", "group": "F", "length_ang": 1.874, "bond_order": 0.45, "charge": -0.61, "hydrogen_bonds_accepted": 1}, {"atoms": "Ge6–F10", "group": "F", "length_ang": 1.901, "bond_order": 0.43, "charge": -0.61, "hydrogen_bonds_accepted": 1}, {"atoms": "Ge6–O12", "group": "OH", "length_ang": 1.846, "bond_order": 0.65, "charge": -0.93, "hydrogen_bonds_accepted": 0}, {"atoms": "Ge6–O13", "group": "OH", "length_ang": 1.871, "bond_order": 0.59, "charge": -0.85, "hydrogen_bonds_accepted": 1}]}], "barrier": {"at_25_C_kJ_per_mol": {"ωB97M-V": 48.9, "PBE0-D3(BJ)": 47.1, "r²SCAN-D4": 49.8, "LC-ωPBE-D3(BJ)": 51.8, "ωB97M-V in C-PCM": 46.8}, "range_over_the_methods_kJ_per_mol": 5.0, "that_range_as_percent_of_ωB97M-V's_barrier": 10, "by_ωB97M-V_it_runs": "from intermediate 3 to saddle 4", "its_parts_by_ωB97M-V_kJ_per_mol": {"energy_in_a_vacuum": 39.0, "the_continuum": 16.4, "zero_point_energy": -5.7, "thermal_enthalpy": 0.5, "minus_T_times_entropy": -1.3}, "the_same_rise_by_the_structures'_B3LYP-D4_kJ_per_mol": 50.3}, "rates": [{"celsius": 25, "barrier_by_ωB97M-V_kJ_per_mol": 48.9, "log10_of_the_rate_per_second_with_1_mol_per_L_of_etchant": {"ωB97M-V": 4.2, "PBE0-D3(BJ)": 4.5, "r²SCAN-D4": 4.1, "LC-ωPBE-D3(BJ)": 3.7, "ωB97M-V in C-PCM": 4.6}}, {"celsius": 80, "barrier_by_ωB97M-V_kJ_per_mol": 48.8, "log10_of_the_rate_per_second_with_1_mol_per_L_of_etchant": {"ωB97M-V": 5.6, "PBE0-D3(BJ)": 5.9, "r²SCAN-D4": 5.5, "LC-ωPBE-D3(BJ)": 5.2, "ωB97M-V in C-PCM": 5.9}}], "no_reactants'_complex": "By ωB97M-V at 25 °C, the lowest that was found lies above both the separate reactants and a saddle or held point that leads on from it, so it's left out, and the path starts from the separate reactants.", "another_path": {"mechanism": "associative: the centre takes a new group, and the bond breaks afterwards", "points": [{"point": "saddle 5", "what": "Between the two ends of its descents, Ge6–O12 forms.", "unstable_mode_per_cm": "40i", "that_mode_mostly_changes": ["Ge6–O12"], "free_energy_at_25_C_kJ_per_mol": {"ωB97M-V": 22.2, "PBE0-D3(BJ)": 19.4, "r²SCAN-D4": 12.6, "LC-ωPBE-D3(BJ)": 28.0, "ωB97M-V in C-PCM": 10.4}, "energy_without_thermal_terms_by_ωB97M-V_kJ_per_mol": -59.2, "centre": "Ge6", "centre's_charge": 1.92, "centre's_neighbours": [{"atoms": "Ge6–N5", "group": "NH(Ge), which leaves", "length_ang": 1.772, "bond_order": 0.93, "charge": -1.09, "hydrogen_bonds_accepted": 0}, {"atoms": "Ge6–F7", "group": "F", "length_ang": 1.736, "bond_order": 0.67, "charge": -0.55, "hydrogen_bonds_accepted": 0, "angle_from_the_leaving_atom": 115}, {"atoms": "Ge6–F8", "group": "F", "length_ang": 1.75, "bond_order": 0.65, "charge": -0.56, "hydrogen_bonds_accepted": 0, "angle_from_the_leaving_atom": 113}, {"atoms": "Ge6–F9", "group": "F", "length_ang": 1.743, "bond_order": 0.66, "charge": -0.55, "hydrogen_bonds_accepted": 0, "angle_from_the_leaving_atom": 118}, {"atoms": "Ge6–O12", "group": "OH₂", "length_ang": 3.207, "bond_order": 0.04, "charge": -0.82, "hydrogen_bonds_accepted": 0, "angle_from_the_leaving_atom": 82}]}, {"point": "intermediate 4", "what": "an adduct", "molecules": "Ge₂H₆NO₄F₃ + F⁻ + 2 H₂O", "free_energy_at_25_C_kJ_per_mol": {"ωB97M-V": -23.6, "PBE0-D3(BJ)": -24.7, "r²SCAN-D4": -38.2, "LC-ωPBE-D3(BJ)": -17.8, "ωB97M-V in C-PCM": -36.7}, "energy_without_thermal_terms_by_ωB97M-V_kJ_per_mol": -115.3, "centre": "Ge6", "centre's_charge": 1.84, "centre's_neighbours": [{"atoms": "Ge6–N5", "group": "NH(Ge), which leaves", "length_ang": 1.814, "bond_order": 0.84, "charge": -1.1, "hydrogen_bonds_accepted": 0}, {"atoms": "Ge6–F7", "group": "F", "length_ang": 1.78, "bond_order": 0.59, "charge": -0.59, "hydrogen_bonds_accepted": 0, "angle_from_the_leaving_atom": 120}, {"atoms": "Ge6–F8", "group": "F", "length_ang": 1.824, "bond_order": 0.54, "charge": -0.63, "hydrogen_bonds_accepted": 0, "angle_from_the_leaving_atom": 94}, {"atoms": "Ge6–F9", "group": "F", "length_ang": 1.78, "bond_order": 0.59, "charge": -0.59, "hydrogen_bonds_accepted": 0, "angle_from_the_leaving_atom": 123}, {"atoms": "Ge6–O12", "group": "OH₂", "length_ang": 1.948, "bond_order": 0.47, "charge": -0.72, "hydrogen_bonds_accepted": 0, "angle_from_the_leaving_atom": 96}]}, {"point": "saddle 6", "what": "Between the two ends of its descents, H18 moves from O13 to O11 and H19 moves from O11 to F10.", "unstable_mode_per_cm": "548i", "that_mode_mostly_changes": ["O11–H18", "O13–H18"], "free_energy_at_25_C_kJ_per_mol": {"ωB97M-V": -16.5, "PBE0-D3(BJ)": -22.3, "r²SCAN-D4": -39.9, "LC-ωPBE-D3(BJ)": -12.3, "ωB97M-V in C-PCM": -25.0}, "energy_without_thermal_terms_by_ωB97M-V_kJ_per_mol": -105.2, "centre": "Ge6", "centre's_charge": 1.82, "centre's_neighbours": [{"atoms": "Ge6–N5", "group": "NH(Ge), which leaves", "length_ang": 1.824, "bond_order": 0.82, "charge": -1.1, "hydrogen_bonds_accepted": 0}, {"atoms": "Ge6–F7", "group": "F", "length_ang": 1.856, "bond_order": 0.48, "charge": -0.61, "hydrogen_bonds_accepted": 1, "angle_from_the_leaving_atom": 94}, {"atoms": "Ge6–F8", "group": "F", "length_ang": 1.829, "bond_order": 0.52, "charge": -0.63, "hydrogen_bonds_accepted": 0, "angle_from_the_leaving_atom": 95}, {"atoms": "Ge6–F9", "group": "F", "length_ang": 1.779, "bond_order": 0.61, "charge": -0.58, "hydrogen_bonds_accepted": 0, "angle_from_the_leaving_atom": 123}, {"atoms": "Ge6–O13", "group": "OH₂", "length_ang": 1.848, "bond_order": 0.6, "charge": -0.74, "hydrogen_bonds_accepted": 0, "angle_from_the_leaving_atom": 120}], "other_changing_bonds": [{"atoms": "F10–H19", "length_ang": 1.452, "bond_order": 0.19}, {"atoms": "O11–H18", "length_ang": 1.267, "bond_order": 0.37}, {"atoms": "O11–H19", "length_ang": 1.031, "bond_order": 0.65}, {"atoms": "O13–H18", "length_ang": 1.162, "bond_order": 0.47}]}, {"point": "intermediate 5", "what": "an adduct", "molecules": "Ge₂H₅NO₄F₃⁻ + HF + 2 H₂O", "free_energy_at_25_C_kJ_per_mol": {"ωB97M-V": -40.9, "PBE0-D3(BJ)": -42.8, "r²SCAN-D4": -53.1, "LC-ωPBE-D3(BJ)": -35.2, "ωB97M-V in C-PCM": -58.3}, "energy_without_thermal_terms_by_ωB97M-V_kJ_per_mol": -125.5, "centre": "Ge6", "centre's_charge": 1.81, "centre's_neighbours": [{"atoms": "Ge6–N5", "group": "NH(Ge), which leaves", "length_ang": 1.822, "bond_order": 0.81, "charge": -1.1, "hydrogen_bonds_accepted": 0}, {"atoms": "Ge6–F7", "group": "F", "length_ang": 1.865, "bond_order": 0.46, "charge": -0.62, "hydrogen_bonds_accepted": 1, "angle_from_the_leaving_atom": 93}, {"atoms": "Ge6–F8", "group": "F", "length_ang": 1.787, "bond_order": 0.58, "charge": -0.6, "hydrogen_bonds_accepted": 0, "angle_from_the_leaving_atom": 119}, {"atoms": "Ge6–F9", "group": "F", "length_ang": 1.85, "bond_order": 0.5, "charge": -0.65, "hydrogen_bonds_accepted": 0, "angle_from_the_leaving_atom": 92}, {"atoms": "Ge6–O12", "group": "OH", "length_ang": 1.805, "bond_order": 0.71, "charge": -0.84, "hydrogen_bonds_accepted": 1, "angle_from_the_leaving_atom": 126}], "imaginary_modes_counted_as_real_per_cm": ["12i"]}, {"point": "saddle 7", "what": "Between the two ends of its descents, H17 moves from O11 to N5 and H19 moves from F10 to O11.", "unstable_mode_per_cm": "845i", "that_mode_mostly_changes": ["N5–H17", "O11–H17"], "free_energy_at_25_C_kJ_per_mol": {"ωB97M-V": -21.3, "PBE0-D3(BJ)": -28.5, "r²SCAN-D4": -45.0, "LC-ωPBE-D3(BJ)": -19.3, "ωB97M-V in C-PCM": -26.3}, "energy_without_thermal_terms_by_ωB97M-V_kJ_per_mol": -106.0, "centre": "Ge6", "centre's_charge": 1.83, "centre's_neighbours": [{"atoms": "Ge6–N5", "group": "NH(Ge), which leaves", "length_ang": 1.886, "bond_order": 0.68, "charge": -1.01, "hydrogen_bonds_accepted": 1}, {"atoms": "Ge6–F7", "group": "F", "length_ang": 1.866, "bond_order": 0.47, "charge": -0.63, "hydrogen_bonds_accepted": 0, "angle_from_the_leaving_atom": 89}, {"atoms": "Ge6–F8", "group": "F", "length_ang": 1.829, "bond_order": 0.52, "charge": -0.64, "hydrogen_bonds_accepted": 0, "angle_from_the_leaving_atom": 91}, {"atoms": "Ge6–F9", "group": "F", "length_ang": 1.78, "bond_order": 0.6, "charge": -0.59, "hydrogen_bonds_accepted": 0, "angle_from_the_leaving_atom": 118}, {"atoms": "Ge6–O12", "group": "OH", "length_ang": 1.785, "bond_order": 0.77, "charge": -0.87, "hydrogen_bonds_accepted": 0, "angle_from_the_leaving_atom": 123}], "other_changing_bonds": [{"atoms": "N5–H17", "length_ang": 1.348, "bond_order": 0.38}, {"atoms": "F10–H19", "length_ang": 1.39, "bond_order": 0.23}, {"atoms": "O11–H17", "length_ang": 1.177, "bond_order": 0.46}, {"atoms": "O11–H19", "length_ang": 1.05, "bond_order": 0.61}]}, {"point": "intermediate 6", "what": "an adduct", "molecules": "Ge₂H₆NO₄F₃ + F⁻ + 2 H₂O", "free_energy_at_25_C_kJ_per_mol": {"ωB97M-V": -31.5, "PBE0-D3(BJ)": -34.7, "r²SCAN-D4": -49.3, "LC-ωPBE-D3(BJ)": -26.2, "ωB97M-V in C-PCM": -37.1}, "energy_without_thermal_terms_by_ωB97M-V_kJ_per_mol": -126.1, "centre": "Ge6", "centre's_charge": 1.85, "centre's_neighbours": [{"atoms": "Ge6–N5", "group": "NH₂(Ge), which leaves", "length_ang": 2.036, "bond_order": 0.49, "charge": -0.9, "hydrogen_bonds_accepted": 0}, {"atoms": "Ge6–F7", "group": "F", "length_ang": 1.812, "bond_order": 0.56, "charge": -0.62, "hydrogen_bonds_accepted": 0, "angle_from_the_leaving_atom": 171}, {"atoms": "Ge6–F8", "group": "F", "length_ang": 1.781, "bond_order": 0.59, "charge": -0.59, "hydrogen_bonds_accepted": 0, "angle_from_the_leaving_atom": 86}, {"atoms": "Ge6–F9", "group": "F", "length_ang": 1.782, "bond_order": 0.59, "charge": -0.59, "hydrogen_bonds_accepted": 0, "angle_from_the_leaving_atom": 86}, {"atoms": "Ge6–O12", "group": "OH", "length_ang": 1.77, "bond_order": 0.78, "charge": -0.87, "hydrogen_bonds_accepted": 1, "angle_from_the_leaving_atom": 96}]}, {"point": "saddle 8", "what": "Between the two ends of its descents, Ge6–F10 forms.", "unstable_mode_per_cm": "88i", "that_mode_mostly_changes": ["Ge6–F10"], "free_energy_at_25_C_kJ_per_mol": {"ωB97M-V": -26.7, "PBE0-D3(BJ)": -23.5, "r²SCAN-D4": -44.1, "LC-ωPBE-D3(BJ)": -17.9, "ωB97M-V in C-PCM": -30.0}, "energy_without_thermal_terms_by_ωB97M-V_kJ_per_mol": -117.4, "centre": "Ge6", "centre's_charge": 1.84, "centre's_neighbours": [{"atoms": "Ge6–N5", "group": "NH₂(Ge), which leaves", "length_ang": 2.02, "bond_order": 0.5, "charge": -0.89, "hydrogen_bonds_accepted": 0}, {"atoms": "Ge6–F7", "group": "F", "length_ang": 1.776, "bond_order": 0.59, "charge": -0.59, "hydrogen_bonds_accepted": 0, "angle_from_the_leaving_atom": 91}, {"atoms": "Ge6–F8", "group": "F", "length_ang": 1.821, "bond_order": 0.55, "charge": -0.59, "hydrogen_bonds_accepted": 1, "angle_from_the_leaving_atom": 175}, {"atoms": "Ge6–F9", "group": "F", "length_ang": 1.778, "bond_order": 0.59, "charge": -0.58, "hydrogen_bonds_accepted": 0, "angle_from_the_leaving_atom": 87}, {"atoms": "Ge6–F10", "group": "F", "length_ang": 3.015, "bond_order": 0.05, "charge": -0.67, "hydrogen_bonds_accepted": 3, "angle_from_the_leaving_atom": 89}, {"atoms": "Ge6–O12", "group": "OH", "length_ang": 1.783, "bond_order": 0.77, "charge": -0.86, "hydrogen_bonds_accepted": 0, "angle_from_the_leaving_atom": 88}], "other_imaginary_modes_counted_as_real_per_cm": ["13i"]}, "intermediate 3", "saddle 4", "the products' complex"], "barrier_at_25_C_kJ_per_mol": {"ωB97M-V": 48.9, "PBE0-D3(BJ)": 47.1, "r²SCAN-D4": 49.8, "LC-ωPBE-D3(BJ)": 51.8, "ωB97M-V in C-PCM": 46.8}}, "other_minima": [{"point": "intermediate 7", "what": "an adduct", "molecules": "Ge₂H₈NO₅F₃ + F⁻ + H₂O", "free_energy_at_25_C_kJ_per_mol": {"ωB97M-V": -56.6, "PBE0-D3(BJ)": -54.5, "r²SCAN-D4": -75.9, "LC-ωPBE-D3(BJ)": -50.3, "ωB97M-V in C-PCM": -66.0}, "energy_without_thermal_terms_by_ωB97M-V_kJ_per_mol": -152.1, "centre": "Ge6", "centre's_charge": 1.79, "centre's_neighbours": [{"atoms": "Ge6–N5", "group": "NH₂(Ge), which leaves", "length_ang": 2.059, "bond_order": 0.45, "charge": -0.89, "hydrogen_bonds_accepted": 0}, {"atoms": "Ge6–F7", "group": "F", "length_ang": 1.824, "bond_order": 0.52, "charge": -0.63, "hydrogen_bonds_accepted": 0, "angle_from_the_leaving_atom": 88}, {"atoms": "Ge6–F8", "group": "F", "length_ang": 1.825, "bond_order": 0.53, "charge": -0.63, "hydrogen_bonds_accepted": 0, "angle_from_the_leaving_atom": 176}, {"atoms": "Ge6–F9", "group": "F", "length_ang": 1.836, "bond_order": 0.51, "charge": -0.64, "hydrogen_bonds_accepted": 0, "angle_from_the_leaving_atom": 86}, {"atoms": "Ge6–O12", "group": "OH₂", "length_ang": 1.95, "bond_order": 0.46, "charge": -0.73, "hydrogen_bonds_accepted": 0, "angle_from_the_leaving_atom": 94}, {"atoms": "Ge6–O13", "group": "OH", "length_ang": 1.856, "bond_order": 0.62, "charge": -0.87, "hydrogen_bonds_accepted": 1, "angle_from_the_leaving_atom": 88}]}], "net_reaction": {"about": "That bond's reaction with the neutral reagent, between separate molecules in the continuum with no explicit water, each at 1 mol/L but for water, which is pure. Against eight measured equilibria, ωB97M-V's net reactions are 28 kJ/mol (109%) too favourable for the four in which HF replaces a borate's OH, and 6 (47%) off on average for the rest. Against the NBS tables (Wagman et al., J. Phys. Chem. Ref. Data 11, Suppl. 2, 1982), ωB97M-V in SMD hydrates a lone HF 14 kJ/mol (43%) too weakly, and a water 4 kJ/mol (16%) too strongly, which by itself makes the side with HF too high.", "smiles": "F + [OH][Ge]([OH])([OH])[NH][Ge]([F])([F])[F] >> [F][Ge]([F])([F])[F] + [NH2][Ge]([OH])([OH])[OH]", "free_energy_at_25_C_kJ_per_mol": {"ωB97M-V": -1.8, "PBE0-D3(BJ)": 0.1, "r²SCAN-D4": -7.6, "LC-ωPBE-D3(BJ)": 2.3, "CCSD(T)": 1.5, "ωB97M-V in C-PCM": 1.9}, "energy_without_thermal_terms_by_ωB97M-V_kJ_per_mol": 5.2}, "other_saddles_or_held_points": {"about": "These are the structures' own B3LYP-D4 energies, with no thermal terms, above the separate reactants. None is on the paths above.", "list": [{"between": ["intermediate 7", "intermediate 6"], "is_a_saddle": true, "energy_kJ_per_mol": -116.6, "changing_bonds_ang": ["Ge–O 2.96"]}, {"between": ["intermediate 5", "an adduct"], "is_a_saddle": true, "energy_kJ_per_mol": -89.6, "changing_bonds_ang": ["Ge–F 2.63", "F–H 1.04", "O–H 1.36"]}, {"between": ["intermediate 5", "intermediate 3"], "is_a_saddle": true, "energy_kJ_per_mol": -83.0, "changing_bonds_ang": ["Ge–F 2.30", "F–H 1.08", "O–H 1.29"]}, {"between": ["intermediate 5", "intermediate 2"], "is_a_saddle": true, "energy_kJ_per_mol": -82.5, "changing_bonds_ang": ["Ge–F 2.41", "F–H 1.15", "O–H 1.21"]}, {"between": ["the reactants' complex", "intermediate 5"], "is_a_saddle": true, "energy_kJ_per_mol": -57.5, "changing_bonds_ang": ["Ge–O 3.14"]}]}, "starts_in_the_search": 8997, "series": ["MF₃–NHM(OH)₃, in which what changes is the element M", "GeF₃–NHGe(OH)₃ with each etchant"], "structures_ang": {"the separate cluster": ["O 1.039 1.197 2.059", "Ge 0.008 0.064 1.167", "O 0.820 -1.444 0.696", "O -1.320 -0.127 2.325", "N -0.553 0.661 -0.472", "Ge -0.127 0.010 -2.067", "F 1.577 -0.070 -2.419", "F -0.810 0.944 -3.364", "F -0.643 -1.625 -2.378", "H 1.825 1.457 1.552", "H 1.351 -1.845 1.404", "H -2.018 -0.716 1.994", "H -1.149 1.492 -0.496"], "saddle 1": ["O -1.628 -1.539 2.056", "Ge -1.820 -0.780 0.475", "O -1.863 0.981 0.446", "O -3.426 -1.393 0.007", "N -0.456 -1.361 -0.629", "Ge 0.306 -0.621 -2.046", "F 1.961 -0.095 -1.890", "F -0.546 0.750 -2.690", "F 0.445 -1.711 -3.404", "F 0.474 1.875 0.130", "O 2.185 0.316 1.252", "O 1.141 3.260 -1.980", "O 0.834 -1.168 3.068", "H -0.721 -1.387 2.446", "H -0.936 1.375 0.333", "H -3.708 -1.068 -0.864", "H -0.132 -2.316 -0.453", "H 2.508 -0.255 0.539", "H 1.530 0.929 0.805", "H 0.802 2.734 -2.719", "H 0.889 2.733 -1.176", "H 1.342 -0.616 2.413", "H 0.821 -0.643 3.883"], "intermediate 1": ["O 0.517 -0.295 1.810", "Ge -1.052 -0.161 0.931", "O -1.921 1.217 1.610", "O -2.065 -1.567 1.318", "N -0.743 0.066 -0.856", "Ge 0.718 -0.411 -1.810", "F 2.320 0.332 -1.535", "F 1.193 -1.700 -0.542", "F 0.751 -1.715 -3.016", "F 0.404 0.785 -3.150", "O -0.661 -3.640 0.139", "O 1.920 1.967 0.882", "O -0.455 3.373 0.791", "H 1.072 -0.966 1.372", "H -1.462 2.059 1.345", "H -1.674 -2.381 0.913", "H -1.303 0.800 -1.291", "H 0.054 -3.061 -0.197", "H -1.066 -4.021 -0.654", "H 2.195 1.626 0.013", "H 1.509 1.185 1.313", "H 0.430 2.932 0.746", "H -0.680 3.575 -0.130"], "saddle 2": ["O 2.549 0.600 -0.148", "Ge 1.000 0.938 0.701", "O -0.001 2.003 -0.318", "O 1.408 1.903 2.142", "N 0.348 -0.713 1.067", "Ge -1.101 -1.054 2.121", "F -0.617 -1.456 3.792", "F -2.883 -1.078 2.272", "F -1.199 0.758 2.511", "F -1.169 -2.807 1.613", "O -0.641 0.330 -2.408", "O -2.404 -0.706 -0.511", "O 1.766 -0.954 -2.344", "H 2.972 1.405 -0.486", "H -0.294 1.513 -1.124", "H 0.643 1.912 2.744", "H 0.617 -1.455 0.421", "H 0.219 -0.157 -2.499", "H 2.346 -0.828 -3.110", "H -3.023 0.011 -0.310", "H -1.814 -0.339 -1.205", "H -0.898 0.601 -3.302", "H 2.175 -0.427 -1.620"], "intermediate 2": ["O -2.821 0.813 1.600", "Ge -1.943 0.263 0.151", "O -1.129 1.647 -0.673", "O -3.302 -0.318 -0.847", "N -0.546 -0.842 0.511", "Ge 0.484 -1.538 -0.954", "F -0.075 -3.260 -0.702", "F 1.500 -2.069 -2.374", "F 1.959 -1.760 0.106", "F -0.884 -1.179 -2.163", "O 2.834 1.385 0.293", "O 1.118 0.341 -1.398", "O 1.156 0.563 2.248", "H -2.219 1.141 2.287", "H -1.714 2.152 -1.260", "H -2.929 -0.789 -1.614", "H 2.309 1.134 1.100", "H 3.680 0.921 0.380", "H 1.845 0.687 -0.788", "H -0.842 -1.611 1.117", "H 0.617 1.276 2.623", "H 0.539 0.068 1.638", "H 0.362 0.976 -1.282"], "saddle 3": ["O -1.534 0.565 -2.925", "Ge -0.583 1.106 -1.515", "O 0.128 2.603 -2.187", "O -1.717 1.475 -0.187", "N 0.615 -0.143 -0.903", "Ge 1.648 0.347 0.669", "F 1.886 -1.418 1.152", "F 1.504 2.177 0.249", "F 2.588 0.852 2.173", "F 3.235 0.288 -0.272", "O -0.803 -2.314 -0.428", "O 0.032 0.471 1.690", "O -1.348 -1.638 1.827", "H -2.018 -0.257 -2.742", "H 0.805 2.900 -1.550", "H -1.265 1.222 0.653", "H -0.228 -3.096 -0.427", "H -1.135 -2.036 0.757", "H -0.197 -1.491 -0.660", "H 1.270 -0.373 -1.656", "H -2.287 -1.398 1.891", "H -0.799 -0.752 1.854", "H 0.202 0.912 2.536"], "intermediate 3": ["O -1.059 2.301 2.015", "Ge -1.159 0.994 0.826", "O -1.075 1.529 -0.858", "O -2.701 0.208 1.149", "N 0.288 -0.218 1.111", "Ge 2.116 0.398 0.436", "F 3.720 1.004 -0.168", "F 1.530 2.132 0.760", "F 2.622 -1.354 0.253", "F 2.721 0.351 2.164", "O -2.715 -1.809 -0.645", "O 1.349 0.426 -1.272", "O -0.275 -1.692 -1.905", "H -0.179 2.716 1.952", "H 1.988 0.711 -1.943", "H -2.813 -0.548 0.508", "H 0.062 -1.115 0.663", "H -1.831 -1.747 -1.088", "H -3.360 -1.679 -1.357", "H -0.191 1.262 -1.223", "H 0.367 -0.413 2.115", "H 0.357 -0.954 -1.719", "H 0.238 -2.503 -1.774"], "saddle 4": ["O 3.095 0.766 1.885", "Ge 1.607 0.435 0.943", "O 2.142 -1.041 0.114", "O 0.302 0.069 2.112", "N 0.995 1.678 -0.236", "Ge -0.775 -0.409 -2.378", "F 0.673 0.362 -3.065", "F -1.736 1.036 -2.898", "F 0.343 -1.774 -1.828", "F -1.477 -1.442 -3.637", "O -1.926 1.363 1.215", "O -0.983 -2.215 1.136", "O -1.654 -0.447 -0.832", "H 3.003 1.547 2.454", "H 1.504 -1.334 -0.572", "H -0.337 -2.897 0.897", "H 0.528 2.469 0.210", "H -2.744 1.133 1.680", "H -0.521 0.585 1.899", "H -1.925 0.801 0.403", "H -0.460 -1.527 1.608", "H -1.360 -1.182 -0.233", "H 1.708 2.023 -0.880"], "the products' complex": ["O -1.561 0.657 -1.391", "Ge -1.155 -1.044 -1.506", "O -2.351 -1.741 -2.603", "O -0.941 -1.915 -0.005", "N 0.551 -1.168 -2.414", "Ge 0.114 1.085 2.320", "F 0.511 0.510 4.021", "F -1.316 2.092 2.928", "F 1.438 -0.043 1.620", "F -0.213 1.727 0.561", "O 2.437 0.095 -0.834", "O 1.318 2.466 2.542", "O -1.060 -0.345 2.040", "H -1.076 1.092 -0.638", "H -2.295 -2.709 -2.662", "H -0.984 -1.292 0.803", "H 0.511 -0.730 -3.343", "H 2.525 1.031 -1.067", "H 1.298 -0.678 -1.845", "H 1.318 3.008 1.739", "H 0.836 -2.147 -2.544", "H 2.061 0.091 0.079", "H -1.968 -0.045 2.201"], "saddle 5": ["O 1.848 1.284 -0.798", "Ge 0.350 0.704 -0.049", "O -1.012 0.593 -1.179", "O 0.603 -0.851 0.780", "N -0.101 1.983 1.184", "Ge -1.619 2.263 2.054", "F -2.964 1.313 1.505", "F -2.205 3.902 1.876", "F -1.593 2.135 3.792", "F 1.194 -2.565 -1.013", "O -0.859 -1.822 -2.409", "O -1.277 -0.838 2.793", "O 2.980 -0.912 -1.924", "H 2.316 0.529 -1.252", "H -1.002 -0.273 -1.673", "H 0.825 -1.586 0.123", "H 0.668 2.577 1.505", "H -0.055 -2.166 -1.924", "H -0.586 -1.746 -3.336", "H -2.130 -1.050 2.387", "H -0.621 -0.967 2.071", "H 2.925 -0.911 -2.891", "H 2.316 -1.596 -1.623"], "intermediate 4": ["O 1.591 2.503 -1.597", "Ge 0.894 1.048 -0.846", "O -0.563 0.536 -1.744", "O 2.099 -0.259 -0.921", "N 0.491 1.602 0.845", "Ge 0.147 0.648 2.350", "F -1.444 0.767 3.142", "F 0.760 1.949 3.472", "F 1.306 -0.493 3.071", "F 0.816 -2.337 0.073", "O -0.463 -2.118 -2.225", "O -0.598 -0.912 1.454", "O -2.607 -0.173 -0.073", "H 1.767 2.385 -2.544", "H -0.494 -0.415 -2.038", "H 1.717 -1.099 -0.549", "H 0.892 2.516 1.061", "H 0.028 -2.315 -1.385", "H 0.127 -2.405 -2.939", "H 0.024 -1.541 0.883", "H -1.417 -0.688 0.910", "H -3.082 0.570 0.331", "H -1.991 0.233 -0.730"], "saddle 6": ["O 0.245 -2.504 2.812", "Ge 0.360 -1.270 1.529", "O 1.388 0.099 2.056", "O 1.212 -2.197 0.290", "N -1.285 -0.617 1.065", "Ge -1.638 1.017 0.336", "F -0.518 1.921 1.508", "F -2.816 0.379 -0.909", "F -2.944 2.070 0.931", "F 1.676 -0.909 -1.917", "O -0.340 0.126 -2.912", "O 1.970 1.333 -0.560", "O -0.584 1.648 -1.044", "H -0.274 -2.198 3.572", "H 0.828 0.901 2.132", "H 1.367 -1.689 -0.559", "H -1.886 -1.343 0.668", "H -0.559 0.942 -1.967", "H 0.484 -0.384 -2.559", "H 1.972 0.498 -1.101", "H 2.014 1.008 0.360", "H -1.071 -0.511 -2.953", "H 0.398 1.680 -0.776"], "intermediate 5": ["O -0.468 -2.555 -2.529", "Ge 0.219 -1.238 -1.539", "O -0.637 0.303 -1.883", "O 1.897 -1.061 -2.088", "N 0.076 -1.660 0.216", "Ge -1.179 -1.227 1.463", "F -2.168 -0.218 0.245", "F -2.616 -2.271 1.661", "F -0.318 -2.222 2.763", "F 3.002 1.107 -0.825", "O 0.938 2.282 -0.836", "O -1.158 0.226 2.533", "O -0.038 2.551 1.634", "H -0.369 -2.395 -3.481", "H -1.397 0.353 -1.263", "H 2.359 -0.320 -1.634", "H 2.089 1.657 -0.800", "H 0.573 2.389 0.089", "H 0.323 1.647 -1.283", "H 0.798 -2.291 0.564", "H -0.723 0.004 3.373", "H -0.736 3.222 1.674", "H -0.466 1.715 1.945"], "saddle 7": ["O 1.501 1.154 0.815", "Ge -0.106 1.440 0.129", "O -1.302 1.908 1.346", "O -0.031 2.836 -0.963", "N -0.715 -0.133 -0.713", "Ge -0.309 -0.456 -2.526", "F 1.152 0.697 -2.385", "F -1.776 -1.533 -2.700", "F -0.990 0.646 -3.748", "F 1.258 -0.874 2.469", "O 0.175 -2.068 0.643", "O 0.743 -1.796 -3.056", "O -0.883 0.287 3.482", "H 1.485 0.402 1.469", "H -1.202 1.354 2.168", "H 0.465 2.591 -1.765", "H -0.231 -1.179 -0.014", "H 0.837 -2.547 0.116", "H 0.677 -1.618 1.448", "H 1.667 -1.502 -3.094", "H -1.731 -0.214 -0.584", "H -0.053 -0.168 3.179", "H -0.630 0.771 4.283"], "intermediate 6": ["O 1.497 -0.698 -1.603", "Ge 1.698 0.284 -0.158", "O 1.598 2.018 -0.435", "O 3.321 0.099 0.528", "N 0.409 -0.297 1.136", "Ge -1.447 0.531 1.251", "F -3.034 1.324 1.622", "F -1.823 -0.743 2.437", "F -0.636 1.998 1.856", "F -0.876 -1.612 -1.739", "O -0.702 2.493 -1.785", "O -1.851 0.349 -0.463", "O -0.267 -3.024 0.385", "H 0.562 -1.066 -1.708", "H -1.216 1.758 -1.375", "H 3.550 -0.829 0.701", "H 0.832 -0.191 2.067", "H -1.169 3.302 -1.525", "H 0.771 2.267 -0.932", "H -1.451 -0.446 -0.950", "H 0.271 -1.323 0.997", "H -0.529 -2.606 -0.477", "H 0.490 -3.588 0.171"], "saddle 8": ["O -2.821 -0.031 0.125", "Ge -1.669 1.270 0.385", "O -0.664 1.136 1.818", "O -2.647 2.743 0.411", "N -0.515 1.358 -1.157", "Ge 1.072 0.131 -1.395", "F 1.289 0.705 -3.061", "F 2.422 -1.085 -1.524", "F -0.093 -1.206 -1.518", "F 0.561 -1.018 1.346", "O 3.022 -1.899 1.176", "O 1.965 1.151 -0.236", "O -1.677 -2.282 1.051", "H -2.453 -0.909 0.437", "H -0.101 0.296 1.735", "H -2.117 3.549 0.526", "H -0.144 2.316 -1.210", "H -1.584 -2.962 0.367", "H 3.139 -1.777 0.220", "H -1.111 1.245 -1.987", "H 2.800 0.730 0.027", "H 2.093 -1.579 1.316", "H -0.767 -1.881 1.151"], "intermediate 7": ["O 2.063 -0.166 -1.344", "Ge 1.787 0.876 0.051", "O 1.268 2.515 -0.289", "O 3.338 1.145 0.872", "N 0.600 0.009 1.269", "Ge -1.438 -0.208 1.072", "F -1.596 1.556 1.507", "F -3.252 -0.402 1.014", "F -1.432 -0.643 2.856", "F -0.982 2.604 -1.499", "O -0.072 -1.700 -1.906", "O -1.455 0.389 -0.784", "O -1.122 -1.953 0.525", "H 1.296 -0.751 -1.584", "H -1.260 1.418 -1.101", "H 3.813 0.318 1.052", "H 0.716 0.482 2.173", "H -0.191 -2.381 -2.583", "H -0.429 -2.056 -1.049", "H -1.048 -0.242 -1.420", "H 0.960 -0.943 1.417", "H 0.390 2.579 -0.778", "H -1.955 -2.449 0.529"]}, "run_times": ["search by a learned potential (OrbMol-v2) plus a model of solvation, 3 runs (10 to 23 atoms): 117 to 1,284 s each on 16 vCPUs (AMD EPYC, Intel Xeon).", "convergence of saddles, with the descents to their ends, by B3LYP-D4 in C-PCM water, in PySCF, 14 runs (23 atoms): 337 to 1,252 s each on 8 vCPUs (AMD EPYC, Intel Xeon).", "relaxation of the lowest candidates by B3LYP-D4 in C-PCM water, in PySCF, 10 runs (13 to 23 atoms): 312 to 613 s each on 8 vCPUs (AMD EPYC, Intel Xeon).", "vibrations by B3LYP-D4 in C-PCM water, in PySCF, 18 runs (13 to 23 atoms): 215 to 1,124 s each on 16 vCPUs (AMD EPYC, Intel Xeon).", "def2-TZVPD single points in PySCF, in four functionals in SMD water, and in ωB97M-V also in C-PCM and a vacuum, 21 runs (23 atoms): 399 to 856 s each on 8 vCPUs (AMD EPYC, Intel Xeon).", "relaxation of the lowest candidates by B3LYP-D4 in C-PCM water, in PySCF, 4 runs (2 to 10 atoms): 12 to 149 s each on 4 vCPUs (AMD EPYC, Intel Xeon).", "vibrations by B3LYP-D4 in C-PCM water, in PySCF, 4 runs (2 to 10 atoms): 7 to 147 s each on 4 vCPUs (AMD EPYC, Intel Xeon).", "search by a learned potential (OrbMol-v2) plus a model of solvation, 3 runs (2 to 10 atoms): 11 to 231 s each on 4 vCPUs (AMD EPYC).", "def2-TZVPD single points in PySCF, in four functionals in SMD water, and in ωB97M-V also in C-PCM and a vacuum, 5 runs (2 to 13 atoms): 11 to 296 s each on 4 vCPUs (AMD EPYC, Intel Xeon)."]}